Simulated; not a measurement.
{"formula": "Bi3In5S12", "space_group": "C2/m", "property": "point defect", "of": {"defect": "Pb on Bi's site", "site": ["Bi", "4i", 0.447, 0, 0.2902]}, "method": {"name": "r²SCAN supercell at one k-point, searched from several starting structures in PBEsol, corrected for its size, and set against HSE06's band edges", "program": "VASP 6.6.1, with our DFT code for the band edges and the permittivity, and pydefect 0.10.1 for the correction", "known_error": "Twenty-four acceptors' levels were 0.26 eV from measured ones on average, and mostly too deep; formation energies were 0.5 eV off for Schottky and Frenkel pairs, nearly all in halides, and a like calculation of neutral oxygen vacancies was 0.8 eV off."}, "notes": ["Spin–orbit coupling is left out, and could move a level in the 6p shell of Pb by half an eV or more, though hardly one in its 6s shell.", "Only the nearest neighbours are listed, so longer bonds may be left out.", "The remaining notes are on the crystal's structure and ground state.", "With spin–orbit coupling a gap in r²SCAN is usually too narrow, so it needn't be nearer the real one than the gap without."], "caution": "Some of these results are doubtful; see the notes after them.", "values": {"host_band_gap_eV": 2.09, "stable_charges": [1, -1], "transition_levels": [{"charges": "+1/-1", "above_valence_band_eV": 0.14, "below_conduction_band_eV": 1.94}], "formation_energy_with_fermi_level_at_valence_band_top_eV": {"+1": 0.79, "-1": 1.08}, "formation_energy_with_fermi_level_in_mid_gap_eV": 0.04, "growth_for_these_energies": {"favours_the_defect": "most", "chemical_potentials_from_elements_at_0_K_eV": {"Pb": -1.4, "Bi": -1.1}, "in_equilibrium_with": ["the phases into which the crystal would decompose, in its place", "elemental S", "solid In₂S₃ from the Materials Project", "solid BiInS₃ (structure by analogy)", "solid PbIn₂S₄ from the Materials Project"]}}, "structure": {"cell": {"a": 33.423, "b": 3.892, "c": 14.464, "beta": 90.36}, "sites": [["Bi", "4i", 0.1344, 0, 0.4855], ["Bi", "4i", 0.3228, 0, 0.7699], ["Bi", "4i", 0.447, 0, 0.2902], ["In", "2a", 0, 0, 0], ["In", "2c", 0, 0, 0.5], ["In", "4i", 0.0698, 0, 0.22], ["In", "4i", 0.2179, 0, 0.9161], ["In", "4i", 0.3264, 0, 0.2799], ["In", "4i", 0.4022, 0, 0.0059], ["S", "4i", 0.0057, 0, 0.3187], ["S", "4i", 0.0621, 0, 0.9013], ["S", "4i", 0.1144, 0, 0.6816], ["S", "4i", 0.1251, 0, 0.1028], ["S", "4i", 0.193, 0, 0.3482], ["S", "4i", 0.2217, 0, 0.7372], ["S", "4i", 0.2277, 0, 0.0902], ["S", "4i", 0.3185, 0, 0.4591], ["S", "4i", 0.3376, 0, 0.1016], ["S", "4i", 0.397, 0, 0.6897], ["S", "4i", 0.4472, 0, 0.4729], ["S", "4i", 0.4661, 0, 0.8947]], "relaxed_in": "r²SCAN", "starting_structure": "a calculated one from the Materials Project"}, "ground_state": {"method": "r²SCAN", "program": "our DFT code", "energy_above_hull_meV_per_atom": 10, "magnetic_order": "none"}, "notes_on_the_results": {"notes": ["Charges from +1 to −1 were calculated, in a supercell of 120 atoms whose images lie 11.7 Å apart. There, at one mean-value k-point, away from Γ, VASP relaxed eleven defect structures with PBEsol, and then, with r²SCAN, the best at each charge that the defect held. A relaxation stops, often at its first step in the second functional, once it is predicted to gain under 4 meV more in the first or 8 meV in the second, and that gain is counted. One that runs out of steps may have up to 50 meV left. The size correction (after Kumagai and Oba) uses a static permittivity of 28 to 62 by axis. Of three sites it is on the one that is lowest at a charge of −1, by 0.22 and 0.30 eV in PBEsol. Its other charges were started only there, and on another site its levels may differ.", "Aligned by the mean electrostatic potential, HSE06's valence-band top lies 0.33 eV below r²SCAN's, and its conduction-band bottom 0.12 eV above r²SCAN's, whose gap is 1.64 eV with the supercell's settings. These values leave out spin–orbit coupling, which narrows the ground state's gap by 0.12 eV. Unless it is said below, a deep level stays put while those edges move, so its depth changes by that edge's shift.", "The level (+1/−1) takes more than one electron at once (negative U), and there the charge 0 lies 0.13 eV higher with its hole self-trapped (and its self-interaction taken out).", "At a charge of −1, it has 7 S at 2.84 to 3.29 Å, where Bi had 7 S at 2.64 to 3.40 Å. At a charge of +1, it has 7 S at 2.85 to 3.08 Å, where Bi had 5 S at 2.64 to 2.86 Å, and lies 0.7 Å off the site, and one S atom has moved 0.9 Å off its site, and two S have formed a bond of 2.13 Å.", "These energies put the crystal 10 meV per atom above its competing phases of other formulas, which is within the functional's error, so it is taken as level with them, which narrows the chemical potentials' range or fixes them.", "These further numbers aren't settled. The distortion that traps the hole costs 0.45 eV, so that its light would peak at 1.62 eV.", "With the Fermi level at the valence-band top, the formation energy is 1.07 eV at a charge of 0. By these runs that charge is never stable.", "With the Fermi level less than 1.01 eV below the conduction-band bottom its energy is below zero, so it would form until it had pushed the Fermi level back.", "The remaining notes are on the crystal's structure and ground state.", "The ground state's band edges weren't searched for again with spin–orbit coupling, so its gap with that may be too wide.", "Spin–orbit coupling narrows the gap in r²SCAN little, if at all. In our tests on such compounds of Pb, Bi or Po, that gap was typically 20 to 30% narrower than HSE06's, which may itself be too wide."]}, "run_times": {"this_property": ["Our DFT code, r²SCAN single point (40 atoms, 20 k-points): 7 s on 16 vCPUs (AMD EPYC).", "Our DFT code, HSE06 single point with band energies (40 atoms, 10 k-points, bands at 4 k-points): 4.7 min on 32 vCPUs (AMD EPYC).", "Our DFT code, r²SCAN single point with band energies (40 atoms, 40 k-points, bands at 4 k-points): 12 s on 16 vCPUs (AMD EPYC).", "Our DFT code, r²SCAN DFPT Γ-point phonons, permittivity and Born charges with their ground state (40 atoms, 40 k-points, further k-points of its own for the field's response): 10 min on 16 vCPUs (AMD EPYC).", "Our DFT code, r²SCAN DFPT Γ-point phonons with their ground state (40 atoms, 96 k-points): 39 min on 16 vCPUs (AMD EPYC).", "pydefect, finite-size charge corrections, 14 runs: 2 to 7 s each on 4 vCPUs (AMD EPYC), summing to 43 s.", "Its runs, timed or not, include those on the perfect crystal, and any on an element, but not those behind its hull of competing phases."]}}